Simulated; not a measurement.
{"formula": "SrCaO2", "space_group": "I4_1/amd", "property": "point defect", "of": {"defect": "Sr vacancy"}, "method": {"name": "r²SCAN supercell at one k-point, searched from several starting structures in PBEsol, corrected for its size, and set against HSE06's band edges", "program": "VASP 6.6.1, with our DFT code for the band edges and the permittivity, and pydefect 0.10.1 for the correction", "known_error": "This sort of defect wasn't checked systematically, but donors' levels deeper than 0.1 eV were 0.4 eV from measured ones on average, and anion vacancies' 0.6 eV, and localised holes were up to 0.8 eV too deep; formation energies were 0.5 eV off for Schottky and Frenkel pairs, nearly all in halides, and a like calculation of neutral oxygen vacancies was 0.8 eV off."}, "notes": ["Charges from +2 to −2 were calculated, in a supercell of 64 atoms whose images lie 10.0 Å apart. There, at one mean-value k-point, away from Γ, VASP relaxed 26 defect structures with PBEsol, and then, with r²SCAN, the best at each charge that the defect held. A relaxation stops, often at its first step in the second functional, once it is predicted to gain under 4 meV more in the first or 8 meV in the second, and that gain is counted. One that runs out of steps may have up to 50 meV left. The size correction (after Kumagai and Oba) uses a static permittivity of 16 to 22 by axis.", "At a charge of 0 or above, the vacancy's holes can bond the anions around it in many ways. So further starting structures brought those anions together, or moved one towards the empty site. The most promising new structures, if any, were also relaxed in r²SCAN, and count where it finds them clearly lower. A still lower one isn't ruled out.", "The remaining notes are on the crystal's structure and ground state.", "The gap in r²SCAN is typically 20 to 30% too narrow, by our tests."], "caution": "Some of these results are doubtful; see the notes after them.", "values": {"host_band_gap_eV": 5.02, "stable_charges": null, "transition_levels": [{"charges": "0/-1", "above_valence_band_eV": null, "below_conduction_band_eV": null}, {"charges": "-1/-2", "above_valence_band_eV": 1.48, "below_conduction_band_eV": 3.54, "kind": "hole localised at the defect"}], "formation_energy_with_fermi_level_at_valence_band_top_eV": {"+1": 3.51, "0": null, "-1": 4.08, "-2": 5.56}, "formation_energy_with_fermi_level_in_mid_gap_eV": 0.55, "growth_for_these_energies": {"favours_the_defect": "most", "chemical_potentials_from_elements_at_0_K_eV": {"Sr": -4.85}, "in_equilibrium_with": ["the phases into which the crystal would decompose, in its place", "O₂ gas at 1000 K and 1 bar", "solid SrO from the Materials Project"]}, "opposite_growth": {"chemical_potentials_from_elements_at_0_K_eV": {"Sr": 0.0}, "in_equilibrium_with": ["the phases into which the crystal would decompose, in its place", "elemental Sr"], "adds_to_formation_energy_eV": 4.85}, "unpaired_electrons": {"-1": 1, "-2": 0}, "capture_of_a_carrier": {"charge_before": -1, "captures": "electron", "zero_phonon_line_eV": 3.54, "relaxation_energy_eV": 0.84, "mean_phonon_energy_meV": 45, "huang_rhys_factor": 18.6, "classical_barrier_to_nonradiative_capture_eV": 2.17, "emission_peak_if_radiative_eV": 2.7, "emission_width_at_300_K_eV": 0.55}}, "structure": {"origin_choice": 2, "cell": {"a": 5, "c": 9.926}, "sites": [["Sr", "4a", 0, 0.75, 0.125], ["Ca", "4b", 0, 0.25, 0.375], ["O", "8e", 0, 0.25, 0.1351]], "relaxed_in": "r²SCAN", "starting_structure": "a calculated one from the Alexandria database"}, "ground_state": {"method": "r²SCAN", "program": "our DFT code", "energy_above_hull_meV_per_atom": 35, "magnetic_order": "none"}, "notes_on_the_results": {"notes": ["Aligned by the mean electrostatic potential, HSE06's valence-band top lies 0.73 eV below r²SCAN's, and its conduction-band bottom 0.35 eV above r²SCAN's, whose gap is 3.94 eV with the supercell's settings. Unless it is said below, a deep level stays put while those edges move, so its depth changes by that edge's shift.", "The level (0/−1) isn't given: a further hole may well be held like the one before it, but this method can't show how deeply. At the level (−1/−2) the hole is localised on a single O (one with 3 Ca and 2 Sr neighbours). Its energy is taken from the orbital that it empties, in the distorted cell with that orbital filled, since r²SCAN would spread it out, and moves with the valence-band top from r²SCAN to HSE06.", "At a charge of −2, its 6 nearest O (at first 2.50 to 2.58 Å away) move about 0.15 Å outwards. At a charge of +1, with one unpaired electron and 82% of the atoms' spin on three O, one O atom nearby moves 2.2 Å, and then has 1 O at 1.45 Å. At a charge of −1 the defect has the localised hole. 69% of its orbital is on one O, with 14% on another O, 4.7 Å away. The first O's 3 bonds to Ca, of 2.33 to 2.43 Å, lengthen by 0.12 Å, and its 2 bonds to Sr, of 2.41 to 2.52 Å, change by between −0.02 and +0.08 Å.", "These energies put the crystal 35 meV per atom above its competing phases of other formulas, so it is taken as level with them, which narrows the chemical potentials' range or fixes them.", "At a charge of −1 the defect can capture an electron from the conduction-band bottom, which frees 3.54 eV. The atoms then move, by 1.9 amu^½ Å in mass-weighted distance, and give 0.84 eV to phonons, so the emission peaks at 2.70 eV. Of that relaxation, 0.42 eV is the correction for the cell's size, mostly for the ions' polarisation beyond it. The motion and its forces are only those within the cell. By the forces that set off that motion, the phonons' mean energy is 45 meV, and so the Huang–Rhys factor is 19. That makes the band 0.46 eV wide at half its height in the cold, and 0.55 eV at 300 K. The two states' parabolas cross 2.2 eV up, which is the classical barrier to capture without light. Any error in HSE06's gap passes into these energies. Stiff modes rule the phonons' mean energy, so the Huang–Rhys factor is a lower bound. In our tests in GaN, this method's emission peaks were 0.15 to 0.9 eV too low.", "These further numbers aren't settled. A state at a charge of +2 isn't counted, since this method can't put a further, loosely held hole on the same footing as the trapped first one. If it is counted, then by r²SCAN's own states, at +2, +1, 0, −1 and −2, without the trapped one, (0/−1) lies 0.39 eV inside the valence band, (+2/+1) lies 0.29 eV above the valence-band top and (+1/−1) lies 0.39 eV above the valence-band top.", "With the Fermi level at the valence-band top, Ca on Sr's site and a distant vacancy of Ca together cost 0.7 eV less, so there this vacancy may turn into such a pair. By this method a hole also traps itself in the perfect crystal, by 0.45 eV, so no more than the rest of its depth binds it to the defect. Whether a charge more positive than 0 is stable isn't known, since that turns on an energy that this method can't give.", "These numbers aren't settled, and are only for information. The charges that came out stable are +1, −1 and −2. With the Fermi level at the valence-band top, the formation energy came out at 4.02 eV or less at a charge of 0. A bound isn't a run's energy, but that of the next charge with a weakly bound carrier added. Counted from the valence-band top, the runs put the level (+1/−1) at 0.29 eV.", "O₂ is taken as no richer than at 1000 K and 1 bar, and all else is at 0 K. With the Fermi level less than 2.24 eV below the conduction-band bottom its energy is below zero, so it would form until it had pushed the Fermi level back.", "Only the nearest neighbours are listed, so longer bonds may be left out. HSE06 often makes so wide a gap too narrow, by a few tenths of an eV or, in the widest, by over 2 eV, so levels may lie further from one edge or both than is given, and one just inside the true gap may be missed. The edges' error also passes into the formation energies of charged states, and of those with a shallow or localised carrier.", "The remaining notes are on the crystal's structure and ground state.", "Another structure of this formula, one from Alexandria in space group R-3m, lies 6 meV per atom below the crystal."]}, "run_times": {"this_property": ["Our DFT code, r²SCAN single point (8 atoms, 75 k-points): 4 s on 4 vCPUs (AMD EPYC).", "Our DFT code, HSE06 single point with band energies (8 atoms, 75 k-points, bands at 1 k-point): 17 s on 16 vCPUs (AMD EPYC).", "Our DFT code, r²SCAN single point with band energies (8 atoms, 147 k-points, bands at 4 k-points): 5 s on 4 vCPUs (AMD EPYC).", "Our DFT code, r²SCAN DFPT Γ-point phonons, permittivity and Born charges with their ground state (8 atoms, 75 k-points, further k-points of its own for the field's response): 26 s on 4 vCPUs (AMD EPYC).", "pydefect, finite-size charge corrections, 30 runs: 2 to 8 s each on 4 vCPUs (AMD EPYC), summing to 89 s.", "Its runs, timed or not, include those on the perfect crystal, and any on an element, but not those behind its hull of competing phases."]}}